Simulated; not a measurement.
{"formula": "C12H12N2O4", "space_group": "Cc", "property": "orbital make-up of the electronic states", "method": {"name": "r²SCAN+rVV10, with Löwdin's projections of the states", "program": "our DFT code", "known_error": "In our tests on 61 crystals, our DFT code and VASP agreed within 0.05 eV on a centre and 1 point on a share nine times in ten, but another choice of orbitals often changes a share by 10 to 60% of itself, and typically moves a centre by 0.1 eV, or by 0.3 for an early metal's d and 0.7 for a metal's p."}, "notes": ["Our DFT code projects the states on free atoms' orbitals, made orthogonal by Löwdin's method, and our own script averages over energy, so counts and shares are approximate.", "A shell's centre is the mean energy of the middle 80% of its filled states, over all its element's atoms, and its marks are the means around their 10% and 90% points. Its count includes its share of the bonds, so a formally empty shell has one too.", "Energies are from the valence-band top, and states are counted down to −12 eV. A shell may have gaps between its marks, so its centre is a mean and needn't be a level. Weight in a distant band can pull a mark far out, and the centre too.", "The shares of the highest filled and the lowest empty state are means over any states that are degenerate with them. Those within 0.3 eV can differ, since a flatter band nearby can outweigh that state.", "The rest of the states lies in shells that aren't named, such as most elements' outer s, or in no orbital, as between the atoms.", "The remaining notes are on the crystal's structure and ground state.", "In a crystal of molecules, the gap in r²SCAN+rVV10 was typically 35 to 45% narrower than by G₀W₀ in our tests."], "caution": "Some of these results are doubtful; see the notes after them.", "structure": {"cell": {"a": 4.12, "b": 22.68, "c": 11.721, "beta": 97.48}, "sites": [["C", "4a", 0, 0.0608, 0], ["C", "4a", 0.0025, 0.2675, 0.3161], ["C", "4a", 0.0706, 0.157, 0.1079], ["C", "4a", 0.1458, 0.2899, 0.1284], ["C", "4a", 0.1517, 0.0979, 0.0995], ["C", "4a", 0.2179, 0.4243, 0.8799], ["C", "4a", 0.2019, 0.1891, 0.2042], ["C", "4a", 0.3645, 0.0716, 0.1876], ["C", "4a", 0.4106, 0.1631, 0.2919], ["C", "4a", 0.4088, 0.1765, 0.8339], ["C", "4a", 0.4226, 0.1334, 0.7451], ["C", "4a", 0.4941, 0.1037, 0.2835], ["H", "4a", 0.06, 0.3767, 0.0827], ["H", "4a", 0.2986, 0.4675, 0.8535], ["H", "4a", 0.2737, 0.0512, 0.8734], ["H", "4a", 0.3228, 0.1644, 0.9139], ["H", "4a", 0.3413, 0.4722, 0.5318], ["H", "4a", 0.3464, 0.4119, 0.4376], ["H", "4a", 0.4358, 0.3971, 0.9023], ["H", "4a", 0.4248, 0.0251, 0.1817], ["H", "4a", 0.4003, 0.3221, 0.5417], ["H", "4a", 0.4196, 0.0362, 0.4741], ["H", "4a", 0.4939, 0.2663, 0.8806], ["H", "4a", 0.5079, 0.1882, 0.3675], ["O", "4a", 0.0673, 0.4295, 0.9826], ["O", "4a", 0.238, 0.0303, 0.9448], ["O", "4a", 0.2634, 0.2761, 0.0416], ["O", "4a", 0.3392, 0.0811, 0.7494], ["N", "4a", 0.0427, 0.346, 0.1478], ["N", "4a", 0.1102, 0.2496, 0.2162]], "relaxed_in": "r²SCAN+rVV10", "starting_structure": "a measured one from the Crystallography Open Database"}, "values": {"filled_shells": {"C 2p": {"electrons_per_atom": 2.6, "centre_eV": -4.87, "lower_mark_eV": -9.4, "upper_mark_eV": -0.7}, "H 1s": {"electrons_per_atom": 0.6, "centre_eV": -5.76, "lower_mark_eV": -10.4, "upper_mark_eV": -2.2}, "O 2p": {"electrons_per_atom": 4.7, "centre_eV": -3.3, "lower_mark_eV": -7.4, "upper_mark_eV": -0.6}, "N 2p": {"electrons_per_atom": 3.4, "centre_eV": -5.84, "lower_mark_eV": -10.9, "upper_mark_eV": -1.1}}, "shares_within_0.3_eV_of_the_valence_band_top_percent": {"C 2p": 64, "O 2p": 21, "N 2p": 13, "H 1s": 1, "the rest": 1}, "shares_within_0.3_eV_of_the_conduction_band_bottom_percent": {"C 2p": 70, "N 2p": 13, "O 2p": 11, "H 1s": 1, "the rest": 5}, "shares_of_the_highest_filled_state_percent": {"C 2p": 70, "O 2p": 17, "N 2p": 11, "H 1s": 1, "the rest": 1}, "shares_of_the_lowest_empty_state_percent": {"C 2p": 69, "N 2p": 14, "O 2p": 11, "H 1s": 1, "the rest": 6}}, "ground_state": {"method": "r²SCAN+rVV10", "program": "our DFT code", "energy_above_hull_meV_per_atom": 196, "magnetic_order": "none"}, "notes_on_the_results": {"notes": ["What a shell has below the lowest energy that is counted, as in the 2s bands of N, O and F, is left out, so its count can be short. That limit may run through a band here, so the marks and centres of H 1s and N 2p may depend on it.", "The remaining notes are on the crystal's structure and ground state.", "Its volume ends 6% smaller than in the measured structure from which it began. The calculation leaves out thermal and zero-point expansion."]}, "run_times": {"this_property": ["Our DFT code, r²SCAN+rVV10 single point with density of states (60 atoms, 108 k-points, 980-point k-mesh for the density of states): 7.4 min on 16 vCPUs (Intel Xeon)."]}}